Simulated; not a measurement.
{"formula": "C14H12ClNO3", "space_group": "P-1", "property": "orbital make-up of the electronic states", "method": {"name": "r²SCAN+rVV10, with Löwdin's projections of the states", "program": "our DFT code", "known_error": "In our tests on 61 crystals, our DFT code and VASP agreed within 0.05 eV on a centre and 1 point on a share nine times in ten, but another choice of orbitals often changes a share by 10 to 60% of itself, and typically moves a centre by 0.1 eV, or by 0.3 for an early metal's d and 0.7 for a metal's p."}, "notes": ["Our DFT code projects the states on free atoms' orbitals, made orthogonal by Löwdin's method, and our own script averages over energy, so counts and shares are approximate.", "A shell's centre is the mean energy of the middle 80% of its filled states, over all its element's atoms, and its marks are the means around their 10% and 90% points. Its count includes its share of the bonds, so a formally empty shell has one too.", "Energies are from the valence-band top, and states are counted down to −12 eV. A shell may have gaps between its marks, so its centre is a mean and needn't be a level. Weight in a distant band can pull a mark far out, and the centre too.", "The shares of the highest filled and the lowest empty state are means over any states that are degenerate with them. Those within 0.3 eV can differ, since a flatter band nearby can outweigh that state.", "The rest of the states lies in shells that aren't named, such as most elements' outer s, or in no orbital, as between the atoms.", "The remaining notes are on the crystal's structure and ground state.", "In a crystal of molecules, the gap in r²SCAN+rVV10 was typically 35 to 45% narrower than by G₀W₀ in our tests."], "caution": "Some of these results are doubtful; see the notes after them.", "structure": {"cell": {"a": 7.226, "b": 8.115, "c": 10.443, "alpha": 100.45, "beta": 101.62, "gamma": 90.43}, "sites": [["C", "2i", 0.0162, 0.0606, 0.181], ["C", "2i", 0.1053, 0.1878, 0.1306], ["C", "2i", 0.1015, 0.5639, 0.3441], ["C", "2i", 0.1277, 0.7361, 0.391], ["C", "2i", 0.1302, 0.9642, 0.2648], ["C", "2i", 0.1782, 0.4525, 0.4242], ["C", "2i", 0.1884, 0.9668, 0.8529], ["C", "2i", 0.2051, 0.7364, 0.9728], ["C", "2i", 0.2293, 0.7971, 0.5196], ["C", "2i", 0.2813, 0.515, 0.551], ["C", "2i", 0.2935, 0.8557, 0.9298], ["C", "2i", 0.2997, 0.6141, 0.0501], ["C", "2i", 0.3086, 0.6862, 0.5999], ["C", "2i", 0.339, 0.9895, 0.306], ["H", "2i", 0.0207, 0.5177, 0.2445], ["H", "2i", 0.1021, 0.1668, 0.7342], ["H", "2i", 0.1553, 0.3187, 0.3893], ["H", "2i", 0.2466, 0.9311, 0.5577], ["H", "2i", 0.2553, 0.6248, 0.1452], ["H", "2i", 0.2603, 0.4854, 0.998], ["H", "2i", 0.3899, 0.7313, 0.6994], ["H", "2i", 0.3771, 0.1142, 0.3664], ["H", "2i", 0.3994, 0.8957, 0.3623], ["H", "2i", 0.4026, 0.985, 0.2193], ["H", "2i", 0.4464, 0.8663, 0.9514], ["H", "2i", 0.4522, 0.6355, 0.0687], ["O", "2i", 0.014, 0.7164, 0.9476], ["O", "2i", 0.2722, 0.2265, 0.1477], ["O", "2i", 0.2739, 0.0797, 0.8159], ["N", "2i", 0.0438, 0.8445, 0.306], ["Cl", "2i", 0.3714, 0.3751, 0.6527]], "relaxed_in": "r²SCAN+rVV10", "starting_structure": "a measured one from the Crystallography Open Database"}, "values": {"filled_shells": {"C 2p": {"electrons_per_atom": 2.7, "centre_eV": -5.04, "lower_mark_eV": -9.4, "upper_mark_eV": -1.0}, "H 1s": {"electrons_per_atom": 0.7, "centre_eV": -5.55, "lower_mark_eV": -9.8, "upper_mark_eV": -3.4}, "O 2p": {"electrons_per_atom": 4.5, "centre_eV": -3.68, "lower_mark_eV": -8.2, "upper_mark_eV": -0.6}, "N 2p": {"electrons_per_atom": 3.6, "centre_eV": -5.92, "lower_mark_eV": -10.2, "upper_mark_eV": -1.0}, "Cl 3p": {"electrons_per_atom": 5.1, "centre_eV": -3.22, "lower_mark_eV": -6.6, "upper_mark_eV": -1.5}}, "shares_within_0.3_eV_of_the_valence_band_top_percent": {"C 2p": 58, "O 2p": 20, "N 2p": 13, "Cl 3p": 5, "H 1s": 1, "the rest": 2}, "shares_within_0.3_eV_of_the_conduction_band_bottom_percent": {"C 2p": 67, "O 2p": 12, "N 2p": 12, "H 1s": 5, "Cl 3p": 1, "the rest": 4}, "shares_of_the_highest_filled_state_percent": {"C 2p": 58, "O 2p": 21, "N 2p": 12, "Cl 3p": 7, "H 1s": 1, "the rest": 2}, "shares_of_the_lowest_empty_state_percent": {"C 2p": 68, "O 2p": 12, "N 2p": 11, "H 1s": 5, "Cl 3p": 1, "the rest": 4}}, "ground_state": {"method": "r²SCAN+rVV10", "program": "our DFT code", "energy_above_hull_meV_per_atom": 246, "magnetic_order": "none"}, "notes_on_the_results": {"notes": ["What a shell has below the lowest energy that is counted, as in the 2s bands of N, O and F, is left out, so its count can be short. That limit may run through a band here, so the marks and centres of N 2p may depend on it."]}, "run_times": {"this_property": ["Our DFT code, r²SCAN+rVV10 single point with density of states (62 atoms, 48 k-points, 336-point k-mesh for the density of states): 4.3 min on 16 vCPUs (Intel Xeon)."]}}